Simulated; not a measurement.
{"formula": "HfS2", "space_group": "P-3m1", "property": "point defect", "of": {"defect": "Nb on Hf's site"}, "method": {"name": "r²SCAN+rVV10 supercell at one k-point, searched from several starting structures in PBEsol, corrected for its size, and set against HSE06's band edges", "program": "VASP 6.6.1, with our DFT code for the band edges and the permittivity, and pydefect 0.10.1 for the correction", "known_error": "Twenty donors' levels were 0.15 eV from measured ones on average, but the seven deeper than 0.1 eV were 0.4 off and the worst 1.4; formation energies were 0.5 eV off for Schottky and Frenkel pairs, nearly all in halides, and a like calculation of neutral oxygen vacancies was 0.8 eV off."}, "notes": ["Charges from +1 to −1 were calculated, in a supercell of 54 atoms whose images lie 10.9 Å apart. There, at one mean-value k-point, away from Γ, VASP relaxed nine defect structures with PBEsol, and then, with r²SCAN+rVV10, the best at each charge that the defect held. A relaxation stops, often at its first step in the second functional, once it is predicted to gain under 4 meV more in the first or 8 meV in the second, and that gain is counted. One that runs out of steps may have up to 50 meV left. The size correction (after Kumagai and Oba) uses a static permittivity of 5 to 36 by axis.", "Where Nb has a partly filled d or f shell, its levels are less sure, since r²SCAN misplaces such a shell.", "Each charge's spin was chosen in PBEsol, at a k-point that splits degenerate levels, so a higher one may be the true one. Only the nearest neighbours are listed, so longer bonds may be left out.", "The remaining notes are on the crystal's structure and ground state.", "A crystal with this formula and space group has been made, but this one began from another, predicted structure, and needn't have the same arrangement of atoms.", "The gap in r²SCAN+rVV10 is typically 20 to 30% too narrow, by our tests."], "caution": "The crystal's structure or ground state is in some doubt; see the notes after the results.", "structure": {"cell": {"a": 3.63, "c": 5.88}, "sites": [["Hf", "1a", 0, 0, 0], ["S", "2d", "1/3", "2/3", 0.2446]], "relaxed_in": "r²SCAN+rVV10", "starting_structure": "a guess, made by putting other elements into another crystal's structure, and relaxing or resizing it with learned potentials"}, "values": {"host_band_gap_eV": 1.86, "stable_charges": [1, 0, -1], "transition_levels": [{"charges": "+1/0", "above_valence_band_eV": 0.97, "below_conduction_band_eV": 0.89}, {"charges": "0/-1", "above_valence_band_eV": 1.45, "below_conduction_band_eV": 0.41}], "formation_energy_with_fermi_level_at_valence_band_top_eV": {"+1": -0.19, "0": 0.78, "-1": 2.23}, "formation_energy_with_fermi_level_in_mid_gap_eV": 0.74, "growth_for_these_energies": {"favours_the_defect": "most", "chemical_potentials_from_elements_at_0_K_eV": {"Nb": -3.15, "Hf": -4.89}, "in_equilibrium_with": ["solid NbS₂ from the Materials Project"]}, "unpaired_electrons": {"+1": 0, "0": 1, "-1": 2}, "capture_of_a_carrier": {"charge_before": 0, "captures": "hole", "zero_phonon_line_eV": 0.97, "relaxation_energy_eV": 0.32, "mean_phonon_energy_meV": 34, "huang_rhys_factor": 9.3, "classical_barrier_to_nonradiative_capture_eV": 0.33, "emission_peak_if_radiative_eV": 0.65, "emission_width_at_300_K_eV": 0.32}}, "ground_state": {"method": "r²SCAN+rVV10", "program": "our DFT code", "energy_above_hull_meV_per_atom": 0, "magnetic_order": "none"}, "notes_on_the_results": {"notes": ["Aligned by the mean electrostatic potential, HSE06's valence-band top lies 0.30 eV below r²SCAN+rVV10's, and its conduction-band bottom 0.20 eV above r²SCAN+rVV10's, whose gap is 1.35 eV with the supercell's settings. These values leave out spin–orbit coupling, which hardly changes the ground state's gap. Unless it is said below, a deep level stays put while those edges move, so its depth changes by that edge's shift.", "At a charge of +1, it has 6 S at 2.47 to 2.50 Å, where Hf had 6 S at 2.54 Å. At a charge of 0, with one unpaired electron and 79% of the atoms' spin on one Nb, it has 6 S at 2.49 to 2.54 Å, where Hf had 6 S at 2.54 Å. At a charge of −1, with two unpaired electrons and 77% of the atoms' spin on one Nb, it has 6 S at 2.54 to 2.58 Å, where Hf had 6 S at 2.54 Å.", "At a charge of 0 the defect can capture a hole from the valence-band top, which frees 0.97 eV. The atoms then move, by 1.7 amu^½ Å in mass-weighted distance, and give 0.32 eV to phonons, so the emission peaks at 0.65 eV. Of that relaxation, 0.19 eV is the correction for the cell's size, mostly for the ions' polarisation beyond it. The motion and its forces are only those within the cell. By the forces that set off that motion, the phonons' mean energy is 34 meV, and so the Huang–Rhys factor is 9.3. That makes the band 0.25 eV wide at half its height in the cold, and 0.32 eV at 300 K. The two states' parabolas cross 0.33 eV up, which is the classical barrier to capture without light. Any error in HSE06's gap passes into these energies. Stiff modes rule the phonons' mean energy, so the Huang–Rhys factor is a lower bound. In our tests in GaN, this method's emission peaks were 0.15 to 0.9 eV too low.", "With the Fermi level less than 0.19 eV above the valence-band top its energy is below zero, so it would form until it had pushed the Fermi level back.", "The remaining notes are on the crystal's structure and ground state.", "The crystal's relaxation began in space group P-3m1 with 9 atoms in the primitive cell, and ended within 0.03 Å of a smaller cell in that group.", "Only estimates put some other structures of this formula higher, so one may still be lower. They rest on stored DFT results in our DFT code's r²SCAN, shifted by a fit to the scale of our DFT code's r²SCAN+rVV10. Only the shift depends on structures that a learned potential relaxed."]}, "run_times": {"this_property": ["Our DFT code, r²SCAN single point, 2 runs (3 atoms): 4 s (196 k-points) and 5 s (700 k-points) on 4 vCPUs (AMD EPYC).", "Our DFT code, r²SCAN single point with band energies, 3 runs (3 atoms): from 6 s (196 k-points, bands at 119 k-points) to 6 s (320 k-points, bands at 4 k-points) on 4 vCPUs (AMD EPYC), summing to 18 s.", "Our DFT code, HSE06 single point with band energies (3 atoms, 288 k-points, bands at 4 k-points): 49 s on 16 vCPUs (Intel Xeon).", "Our DFT code, r²SCAN DFPT Γ-point phonons, permittivity and Born charges with their ground state (3 atoms, 288 k-points, further k-points of its own for the field's response): 27 s on 4 vCPUs (AMD EPYC).", "pydefect, finite-size charge corrections, 11 runs: 2 to 3 s each on 4 vCPUs, summing to 29 s.", "Its runs, timed or not, include those on the perfect crystal, and any on an element, but not those behind its hull of competing phases."]}}